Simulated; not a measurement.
{"formula": "DyAsTe", "space_group": "Pnma", "property": "electric field gradients and quadrupole couplings", "method": {"name": "r²SCAN", "program": "our DFT code", "known_error": "In our tests on 74 crystals, 83 quadrupole couplings of various elements lay typically 10% from the measured ones, and within 25% four times in five, though small ones can be far off."}, "notes": ["The gradients are for atoms at rest. Vzz is the tensor's principal value of largest size. A coupling is the size of eQVzz/h, for the isotope's tabulated quadrupole moment Q (Stone, IAEA, INDC(NDS)-0833, 2021).", "Spin–orbit coupling is left out, which can move the gradients at and beside Te. In our tests it moved some heavy elements' by next to nothing, and Bi's in Bi₂Se₃ by over half.", "Any hyperfine field from the 4f moments of Dy is left out.", "The remaining notes are on the crystal's structure and ground state.", "Dy is calculated as trivalent, with its 4f electrons held in the core, so their moment and levels are left out. Its PAW file is pslibrary's, regenerated with an added f projector that was set by agreement with VASP.", "The ground state's values with spin–orbit coupling are our DFT code's without it, plus the changes that VASP finds in r²SCAN, since our DFT code can't add it with our PAW files that hold 4f electrons in the core."], "caution": "The crystal's structure or ground state is in some doubt; see the notes after the results.", "values": {"sites": {"Dy": {"Vzz_1e21_V_per_m2": null}, "As": {"Vzz_1e21_V_per_m2": -28.0, "asymmetry": 0.35, "Vzz_axis": "at 89° to its shortest bond (to As)", "isotope": "75As", "quadrupole_coupling_size_MHz": 211, "highest_NQR_line_MHz": 108}, "Te": {"Vzz_1e21_V_per_m2": 5.7, "asymmetry": 0.28}}}, "structure": {"cell": {"a": 7.534, "b": 4.049, "c": 9.917}, "sites": [["Dy", "4c", 0.2314, 0.25, 0.1583], ["As", "4c", 0.0958, 0.25, 0.4607], ["Te", "4c", 0.0846, 0.25, 0.8511]], "relaxed_in": "r²SCAN", "starting_structure": "a measured one from the Crystallography Open Database"}, "ground_state": {"method": "r²SCAN", "program": "our DFT code", "energy_above_hull_meV_per_atom": 0, "magnetic_order_without_4f_moments": "none"}, "notes_on_the_results": {"notes": ["In 10²¹ V/m², Vzz comes out as −1.32 (asymmetry 0.43) at Dy. That isn't given as a value, since the 4f electrons are frozen as a round shell, which leaves out their own gradient.", "By Löwdin's projections, As's p orbital along the axis of Vzz holds 1.44 electrons, and the two across it 1.02 each on average. These counts move charge from anions to cations, so they compare only between sites with like neighbours, and to about 0.03 electron. In our tests such counts followed large changes of a gradient, but not always those of about 10%.", "The remaining notes are on the crystal's structure and ground state.", "The ground state's band edges weren't searched for again with spin–orbit coupling, so its gap with that may be too wide.", "Without spin–orbit coupling, a narrow gap in r²SCAN of a compound of Sb, Te, Hg or Tl can be too wide as well as too narrow."]}, "run_times": {"this_property": ["Our DFT code, r²SCAN single point with electric field gradients (12 atoms, 126 k-points): 21 s on 4 vCPUs (AMD EPYC).", "Our DFT code, r²SCAN single point (12 atoms, 126 k-points): 32 s on 4 vCPUs (AMD EPYC).", "Together these used 3.5 vCPU-minutes."]}}